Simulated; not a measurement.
{"formula": "TiCrAs2", "space_group": "P-3m1", "property": "Bader charges", "method": {"name": "r²SCAN, with Bader's analysis of the density", "program": "our DFT code", "known_error": "In our tests on over 100 crystals, our DFT code's and VASP's mean charges of an element differed by 0.01 e in the median, and by about 0.3 e at most, in perchlorates, where our DFT code's match a calculation with all the electrons."}, "notes": ["A Bader charge is not an oxidation state: in a salt it's usually smaller, and in an alloy it also counts how the atoms share the space.", "Our own script averages the atoms' charges, and gives any maximum of the density on a bond between two like atoms of a non-metal or metalloid to those atoms.", "Electrons between the atoms, as in an electride, count as an atom's unless the density has a maximum there.", "The remaining notes are on the crystal's structure and ground state.", "A non-collinear magnetic order, of which none was calculated, may be lower.", "r²SCAN can give a metal moments that are too large, or that the real one lacks, and can choose the wrong order."], "caution": "The crystal's structure or ground state is in some doubt; see the notes after the results.", "structure": {"cell": {"a": 3.619, "c": 6.014}, "sites": [["Ti", "1a", 0, 0, 0], ["Cr", "1b", 0, 0, 0.5], ["As", "2d", "1/3", "2/3", 0.2593]], "relaxed_in": "r²SCAN", "starting_structure": "a calculated one from the Materials Project"}, "values": {"mean_charges_e": {"Ti": 1.46, "Cr": 0.97, "As": -1.22}, "mean_basin_volumes_Å3": {"Ti": 10.4, "Cr": 11.0, "As": 23.4}}, "ground_state": {"method": "r²SCAN", "program": "our DFT code", "energy_above_hull_meV_per_atom": 0, "magnetic_order": "antiferromagnetic"}, "notes_on_the_results": {"notes": ["The remaining notes are on the crystal's structure and ground state.", "In its magnetic order, a distortion strains the crystal by up to 0.7% and shifts atoms by up to 0.10 Å, which is averaged out in the structure that is given."]}, "run_times": {"this_property": ["Our DFT code, r²SCAN single point with Bader charges (16 atoms, 1,152 k-points, spin-polarised): 3.4 min on 16 vCPUs (AMD EPYC)."]}}